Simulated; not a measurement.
{"formula": "K2OsF6", "space_group": "P-3m1", "property": "magnetic ordering temperature, exchange couplings and magnons", "method": {"name": "r²SCAN fit to collinear orders' energies, with a classical Monte Carlo", "program": "The DFT code and UppASD 6.0.2", "known_error": "On insulators in our tests, it came within a quarter of the measured ordering temperature for 8 of 17, and was mostly too high."}, "notes": ["These values belong to the calculated collinear order, which may well not be the real one, and another order would have others.", "The couplings are from the energies of collinear orders, with the relaxed crystal held. 14 runs were made, in cells of up to 36 atoms. The k-meshes have 36 to 100 points.", "The model leaves out anisotropy, which can hold a collinear order against a small gain.", "The Curie–Weiss temperature is much rougher than an ordering temperature, and can have the wrong sign where couplings compete.", "A coupling's neighbours are the number of such pairs that an atom of its first site has, on average.", "With the same couplings, quantum spins S would have mean-field and Curie–Weiss temperatures (S + 1)/S times as large as these classical ones.", "The values leave out spin–orbit coupling.", "The remaining notes are on the crystal's structure and ground state.", "With spin–orbit coupling a gap in r²SCAN is usually too narrow, so it needn't be nearer the real one than the gap without.", "The magnetic orders were compared without spin–orbit coupling, which is strong on Os, and can change which is lowest.", "r²SCAN can choose the wrong magnetic order, or give one to a crystal that really has none."], "caution": "Some of these results are doubtful; see the notes after them.", "structure": {"cell": {"a": 5.873, "c": 4.439}, "sites": [["K", "2d", "1/3", "2/3", 0.2891], ["Os", "1a", 0, 0, 0], ["F", "6i", 0.1652, 0.8348, 0.7767]], "relaxed_in": "r²SCAN", "starting_structure": "a calculated one, made by putting other elements into a structure from the Materials Project or the Crystallography Open Database and relaxing it with the learned potential PET-OMat"}, "values": {"neel_temperature_K": null, "mean_field_temperature_K": null, "curie_weiss_temperature_K": -4.2, "model_keeps_the_order": false, "magnon_bandwidth_meV": null, "mean_spins_with_what_they_induce_μB": {"Os": 2.0}, "chief_couplings": [{"pair": "Os–Os", "distance_Å": 4.44, "neighbours": 2, "spins": "opposed", "J_meV": -0.08}, {"pair": "Os–Os", "distance_Å": 5.87, "neighbours": 6, "spins": "67% opposed", "J_meV": -0.15}, {"pair": "Os–Os", "distance_Å": 7.36, "neighbours": 12, "spins": "33% opposed", "J_meV": 0.0}]}, "ground_state": {"method": "r²SCAN", "program": "dft", "energy_above_hull_meV_per_atom": 0, "magnetic_order": "antiferromagnetic", "kind_of_order_is_decided_in_this_method": false}, "notes_on_the_results": {"notes": ["They are fitted to E = −Σ J e·e over pairs of unit vectors, so a positive J favours parallel spins. There are 4 couplings, out to 8.9 Å, which take in those of longer bonds. Of the couplings, 1 is too small to tell from none, and taken as none. The fit misses the energies by 0.00 meV per spin, where those energies span 0.78 meV per spin.", "All of one atom's couplings add up to: Os +0.46 meV. In such a sum each counts as positive where it favours this order. In the model, parallel spins lie 0.78 meV per spin above this order, with the structure held.", "Cooled in UppASD, the model ends in a spiral or canted state, 0.08 meV per spin below this order. That gain is 24.7% of the cooled state's energy. In that state the Os–Os pairs at 5.87 Å that are parallel in this order have a mean cosine of −0.50, and the Os–Os pairs at 5.87 Å that are opposed in this order have a mean cosine of −0.50.", "In a classical Monte Carlo (UppASD) the cooled state orders at 1.3 K, against 2.4 K in mean field. Since that state isn't the collinear order that was calculated, neither of its temperatures is given as a value.", "The remaining notes are on the crystal's structure and ground state.", "Learned potentials relaxed some other structures of this formula and put them higher, and DFT didn't calculate them, so one may still be lower.", "The magnetic order is undecided, since the lowest states are too close to rank with confidence.", "The gap depends on the order: in r²SCAN and on the same k-points, another state, with a net moment of 2.0 μB per formula unit, has a gap that is 0.08 eV narrower.", "Without a U, the gap in r²SCAN of a compound with moments on an open d shell can be several times too narrow.", "By the formula's charges, its Os has four 5d electrons, and in an octahedron spin–orbit coupling usually leaves such an ion with no moment (J = 0). So the real crystal may well have no moments on Os, and no order of them. In our tests K₂OsBr₆ and Ba₂YIrO₆ kept their moments even with the coupling, though both are really non-magnetic (Warzanowski et al., doi:10.1103/PhysRevB.108.125120, 2023; and Hammerath et al., arXiv:1707.06027, 2017)."]}, "run_times": {"this_property": ["r²SCAN single point, 12 runs (spin-polarised): from 10 s (18 atoms, 72 k-points) to 43 s (36 atoms, 48 k-points) on 16 vCPUs, summing to 4.2 min.", "r²SCAN single point, 2 runs (18 atoms, 100 k-points, spin-polarised): 22 to 23 s each on 4 vCPUs (Intel Xeon).", "UppASD, classical Heisenberg Monte Carlo temperature scan with the model's ground state (2 spins and 20 couplings per cell, supercells of some thousands of spins): 33 s on 16 vCPUs (AMD EPYC).", "Together these used 80 vCPU-minutes."]}}